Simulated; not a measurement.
{"formula": "La4Zn2InAl", "space_group": "R-3m", "property": "plasma frequency and Fermi velocity", "method": {"name": "r²SCAN", "program": "The DFT code and BoltzTraP2 26.3.1", "known_error": "In our tests on 28 metals, its plasma frequencies missed the measured ones by 13% in the median and were mostly too high, most of all in the magnets Fe and FeSn, at 1.7 and 2.6 times the measured."}, "notes": ["BoltzTraP2 interpolated the bands from 5538 irreducible k-points. The sums over the Fermi surface are at 300 K, without spin–orbit coupling. The plasma frequency is Drude's, unscreened. All electrons are taken to have one mean free path λ, which isn't calculated. Correlations that make electrons heavier are left out."], "structure": {"cell": {"a": 5.42, "c": 26.626}, "sites": [["La", "6c", 0, 0, 0.1285], ["La", "6c", 0, 0, 0.3783], ["Zn", "6c", 0, 0, 0.2503], ["In", "3a", 0, 0, 0], ["Al", "3b", 0, 0, 0.5]], "relaxed_in": "r²SCAN", "starting_structure": "a calculated one from the Alexandria database"}, "values": {"plasma_frequency_eV": 2.53, "rms_fermi_velocity_1e5_m_per_s": 2.48, "resistivity_times_mean_free_path_1e-16_ohm_m2": 24.4, "lowest_plasma_frequency_eV": 2.26, "highest_plasma_frequency_eV": 2.65, "resistivity_times_mean_free_path_along_best_axis_1e-16_ohm_m2": 21.0, "resistivity_times_mean_free_path_along_worst_axis_1e-16_ohm_m2": 35.7}, "ground_state": {"method": "r²SCAN", "program": "dft", "energy_above_hull_meV_per_atom": 37, "magnetic_order": "none"}, "notes_on_the_results": {"notes": ["The plasma frequency is 2.65 eV in the ab plane and 2.26 along c, with a root mean square of 2.53. On their own k-mesh, these sums have 1.12 states per eV and atom at the Fermi level.", "The resistivity times λ is 21.0 × 10⁻¹⁶ Ω m² in the ab plane and 35.7 along c, with a harmonic mean of 24.4."]}, "run_times": {"this_property": ["r²SCAN single point with band energies (8 atoms, 242 k-points, bands at 48 k-points): 15 s on 4 vCPUs (AMD EPYC).", "r²SCAN single point with band energies, 12 runs (8 atoms, 242 k-points): from 10 s (bands at 98 k-points) to 58 s (bands at 1,846 k-points) on 16 vCPUs (AMD EPYC), summing to 6.4 min.", "BoltzTraP2, band interpolation and Boltzmann transport, 5 runs (8 atoms, 7 bands): from 5 s (48 irreducible k-points) to 22 s (1,794 irreducible k-points) on 4 vCPUs (Intel Xeon), summing to 45 s.", "BoltzTraP2, band interpolation and Boltzmann transport (8 atoms, 7 bands, 5,538 irreducible k-points): 2.5 min on 32 vCPUs (AMD EPYC).", "Together these used 3.1 vCPU-hours."]}}